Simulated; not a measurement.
{"formula": "Ba2MgAg6Zn", "space_group": "C2/m", "property": "orbital make-up of the electronic states", "method": {"name": "r²SCAN, with Löwdin's projections of the states", "program": "our DFT code", "known_error": "In our tests on 61 crystals, our DFT code and VASP agreed within 0.05 eV on a centre and 1 point on a share nine times in ten, but another choice of orbitals often changes a share by 10 to 60% of itself, and typically moves a centre by 0.1 eV, or by 0.3 for an early metal's d and 0.7 for a metal's p."}, "notes": ["Our DFT code projects the states on free atoms' orbitals, made orthogonal by Löwdin's method, and our own script averages over energy, so counts and shares are approximate.", "A shell's centre is the mean energy of the middle 80% of its filled states, over all its element's atoms, and its marks are the means around their 10% and 90% points. Its count includes its share of the bonds, so a formally empty shell has one too.", "In our tests against measurement (in arXiv:1505.05245 and arXiv:2007.11150), r²SCAN put the d states of Zn and Cd 1.6 to 3.2 eV too high.", "Energies are from the Fermi level, and states are counted down to −12 eV, or −17 for Ba 5p and Zn 3d. A shell may have gaps between its marks, so its centre is a mean and needn't be a level. Weight in a distant band can pull a mark far out, and the centre too.", "Densities of states are of both spins, and are converged to about 5%, except beside narrow peaks and in dips. Those at the Fermi level are averaged over about 0.1 eV, so beside a steep edge they take in its tail.", "The empty d shell of Ba is projected on for the shares, and not for the counts.", "The d shell of Ba is wide enough to take in part of the neighbours' states, so its weight at the Fermi level can be too high.", "These states are calculated without spin–orbit coupling, which would split Ba 5p."], "caution": "Some of these results are doubtful; see the notes after them.", "structure": {"cell": {"a": 13.05, "b": 5.947, "c": 8.817, "beta": 130.34}, "sites": [["Ba", "4i", 0.247, 0, 0.8065], ["Mg", "2a", 0, 0, 0], ["Ag", "4i", 0.2513, 0, 0.389], ["Ag", "8j", 0.0335, 0.2524, 0.2891], ["Zn", "2d", 0, 0.5, 0.5]], "relaxed_in": "r²SCAN", "starting_structure": "a calculated one from the Alexandria database"}, "values": {"filled_shells": {"Ba 5p": {"electrons_per_atom": 6.0, "centre_eV": -14.26, "lower_mark_eV": -14.4, "upper_mark_eV": -14.2}, "Ag 4d": {"electrons_per_atom": 9.9, "centre_eV": -4.93, "lower_mark_eV": -5.9, "upper_mark_eV": -4.1}, "Zn 3d": {"electrons_per_atom": 10.0, "centre_eV": -7.46, "lower_mark_eV": -7.7, "upper_mark_eV": -6.7}}, "states_at_the_fermi_level_per_eV_per_atom": 0.5, "mean_states_per_eV_per_atom_in_ranges_from_the_fermi_level": {"−1.5 to 0 eV": 0.37, "−0.3 to 0 eV": 0.49, "0 to 0.3 eV": 0.44, "0 to 1.5 eV": 0.54}, "shares_at_the_fermi_level_percent": {"Ba 5d": 40, "Ag 4d": 6, "the rest": 54}, "states_at_the_fermi_level_per_eV_per_atom_of_its_element": {"Ba 5d": 1.0, "Ag 4d": 0.048, "Zn 3d": 0.01}}, "ground_state": {"method": "r²SCAN", "program": "our DFT code", "energy_above_hull_meV_per_atom": 97, "magnetic_order": "none"}, "notes_on_the_results": {"notes": ["Within 1.5 eV of the Fermi level the density of states, per eV and atom and averaged over about 0.1 eV, is highest (0.68) at +1.25 eV. Within 1.5 eV of the Fermi level it is lowest (0.26) at the lower end of that range.", "The rest of the states lies in shells that aren't named, such as most elements' outer s, or in no orbital, as between the atoms. At the Fermi level it is so large that the named shells are a poor description. Most metals' empty p shells aren't projected on, so their neighbours' counts and shares take in part of that weight."]}, "run_times": {"this_property": ["Our DFT code, r²SCAN single point with density of states, 2 runs (10 atoms, 7×7×7 k-mesh, 13×13×13 k-mesh for the density of states): 71 s to 2.0 min each on 16 vCPUs (Intel Xeon).", "Of these, the runs added for the analysis of the shells (methods run: r²SCAN) used 32 vCPU-minutes.", "Of these, the runs added for the analysis of the Fermi level (methods run: r²SCAN) used 19 vCPU-minutes.", "A calculation may also rest on runs that weren't added for it."]}}